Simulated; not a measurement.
{"formula": "TiAuZnAl", "space_group": "Pmmm", "property": "plasma frequency and Fermi velocity", "method": {"name": "r²SCAN", "program": "The DFT code and BoltzTraP2 26.3.1", "known_error": "In our tests on 28 metals, its plasma frequencies missed the measured ones by 13% in the median and were mostly too high, most of all in the magnets Fe and FeSn, at 1.7 and 2.6 times the measured."}, "notes": ["BoltzTraP2 interpolated the bands from 720 irreducible k-points. The sums over the Fermi surface are at 300 K, without spin–orbit coupling. The plasma frequency is Drude's, unscreened. All electrons are taken to have one mean free path λ, which isn't calculated. Correlations that make electrons heavier are left out.", "These are the figures of the magnetic order that is given, and can change much with that order."], "caution": "The crystal's structure or ground state is in some doubt; see the notes after the results.", "structure": {"cell": {"a": 3.897, "b": 4, "c": 4.011}, "sites": [["Ti", "1a", 0, 0, 0], ["Au", "1g", 0, 0.5, 0.5], ["Zn", "1f", 0.5, 0.5, 0], ["Al", "1d", 0.5, 0, 0.5]], "relaxed_in": "r²SCAN", "starting_structure": "a calculated one from the Alexandria database"}, "values": {"plasma_frequency_eV": 4.03, "rms_fermi_velocity_1e5_m_per_s": 4.49, "resistivity_times_mean_free_path_1e-16_ohm_m2": 14.8, "lowest_plasma_frequency_eV": 3.11, "highest_plasma_frequency_eV": 4.55, "resistivity_times_mean_free_path_along_best_axis_1e-16_ohm_m2": 11.4, "resistivity_times_mean_free_path_along_worst_axis_1e-16_ohm_m2": 22.9}, "ground_state": {"method": "r²SCAN", "program": "dft", "energy_above_hull_meV_per_atom": 28, "magnetic_order": "antiferromagnetic"}, "notes_on_the_results": {"notes": ["The plasma frequency is 4.55 eV along c, 4.28 along b and 3.11 along a, with a root mean square of 4.03. On their own k-mesh, these sums have 0.48 states per eV and atom at the Fermi level.", "The resistivity times λ is 11.4 × 10⁻¹⁶ Ω m² along c, 14.0 along b and 22.9 along a, with a harmonic mean of 14.8.", "The remaining notes are on the crystal's structure and ground state.", "Only some starts reach its moments, and DFT often gives such a metal moments that the real one lacks, so this one's may not be real."]}, "run_times": {"this_property": ["r²SCAN single point with band energies, 5 runs (8 atoms, 1,690 k-points, spin-polarised): from 20 s (bands at 117 k-points) to 27 s (bands at 720 k-points) on 16 vCPUs (AMD EPYC), summing to 1.9 min.", "BoltzTraP2, band interpolation and Boltzmann transport, 3 runs (8 atoms, 14 bands): from 7 s (117 irreducible k-points) to 10 s (720 irreducible k-points) on 4 vCPUs (AMD EPYC), summing to 26 s.", "Together these used 32 vCPU-minutes."]}}